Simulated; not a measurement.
{"fragment": "AlHCl", "formula": "AlHCl", "face": "θ-CuAl₂(101)", "about": "Part of a network of reactions for the thermal atomic layer deposition of CuAl2 on itself. The slab was cut from the crystal at rev-vdW-DF2's lattice (a = 6.044, c = 4.870 Å), and is 6.3 Å thick, with its lowest 42% of atoms held and Al and Cu outermost. In rev-vdW-DF2 its surface energy is 20% above that of the lowest face that was tried, (001), at chemical potentials midway between those of the film's equilibria with its two neighbouring solids. In rev-vdW-DF2's tests of this slab with Cl, CO and an adatom, a finer k-mesh than the energies' moved an energy of adsorption by up to 0.03 eV (2.5%), a wider cell (where the site was the same) by 0.01 eV (1.1%), and more held layers by 0.11 eV (10.4%), where the percentages are of those energies' mean size. By rev-vdW-DF2's static energies this ending would take up more Al even at the film's Al-poor limit, so a lone fragment here binds to a face that would probably be partly covered. The film is taken to be this form of the crystal, though it may grow in another, or be amorphous.", "method": "Plane-wave PAW DFT. rev-vdW-DF2 made the structures and vibrations, from starts that learned potentials proposed, and r²SCAN+rVV10, optB88-vdW and RPBE are single points on those structures. optB88-vdW is close kin to rev-vdW-DF2, so their agreement shows little, and RPBE has no dispersion, so it binds large fragments too weakly. A star marks what is adsorbed. Each fragment is alone in its cell on a clean face, where a film that grows is crowded and rough. Energies are electronic, with no zero-point energy unless they say so. The slab is Al48Cu24, with its lowest 30 atoms held, in a cell of 1.41 nm² by 22.5 Å, with a dipole correction. Its k-mesh is 2×2 shifted for structures and 3×3 shifted for energies, which are extrapolated from a Gaussian smearing of 0.2 eV. Each energy had a search for lower electronic states. rev-vdW-DF2's also tested for a magnet, and the other methods have spin only where it found one. Free molecules and solids were relaxed in rev-vdW-DF2 too, in cells and meshes of their own, and each method has one cutoff for them and the slab. Atoms count as bonded within 1.22 times the sum of their covalent radii plus 0.1 Å, and hollows of different stacking aren't told apart. Wavenumbers are with the slab held still, so by the reduced mass the stretch of a bond to one of its atoms is too low, by up to about half where that atom is much the lighter.", "search": "The learned potential PET-MAD relaxed 40 starts, which were made by docking it at random sites. It then tried 16 changes to the lowest. Another learned potential relaxed 96 more starts. DFT relaxed 5 of the proposed structures.", "known_errors": ["Against 9 binding energies of H, O and small molecules on Ru, Rh and Ir, derived from measurements, the mean absolute error was 0.33 eV (29% of the mean size) in rev-vdW-DF2, 0.49 (43%) in r²SCAN+rVV10, 0.33 (29%) in optB88-vdW and 0.29 (25%) in RPBE. In rev-vdW-DF2, all of them were too strong. RPBE's error is mostly that of NH₃ and two alkanes, which it binds too weakly or not at all. In rev-vdW-DF2, 7 differences between them of over 0.2 eV (0.61 on average) were 25% off, and 100% had the right sign. So rev-vdW-DF2 missed our pass mark (0.2 eV and 25%, with differences under 50% off and 85% right in sign). Trends between faces are barely tested. No measured case had a halogen, a precursor or a large ligand, or was on Mo or a compound.", "In all 26 whole reactions that were checked against tabulated enthalpies (of metal halides, carbonyls and RuO₄), all four methods put the way from the gaseous precursor to the film too far uphill, by a mean 1.6 to 1.9 eV a molecule (47% to 57% of the mean size). Their spread doesn't show this error, and how it's shared among the steps is unknown.", "A random 75 early fragments were searched again, about three times as hard and from another seed. In rev-vdW-DF2 that found a state over 0.1 eV lower (3% of a mean formation energy) in 6 of them, by at most 0.8 eV. The larger ones among them had had about 50 to 65 starts on PET-MAD, where later ones have 112."], "first_starts_that_became_something_else_on_PET-MAD": {"AlH* + Cl*": 3, "AlCl* + H*": 3}, "formation_energy_eV": {"reaction": "Al(solid) + HCl(g) → AlHCl*", "rev-vdW-DF2": -1.6, "r²SCAN+rVV10": -1.71, "optB88-vdW": -1.74, "RPBE": -1.26, "range": "0.48 eV, 30% of their mean size (0.14 eV without RPBE)", "signs": "agree"}, "in_rev-vdW-DF2": {"bonded": "Al to 2 Al and 1 Cu; H to 1 Al", "bonds_to_the_slab_Å": {"Al1–Cu(s)": [2.38], "Al1–Al(s)": [2.74, 3.13], "H3–Al(s)": [1.8]}, "own_bonds_Å": {"Al1–Cl2": 2.12, "Al1–H3": 1.7}, "bader_charge_e": -0.04, "bader_charges_e": {"Al1": 1.59, "Cl2": -0.81, "H3": -0.82}, "work_function_eV": {"clean": 4.6, "with_it": 4.94}, "d_band_centre_of_the_bonded_atoms_when_clean_eV": -3.3, "largest_move_of_a_slab_atom_Å": 0.26, "wavenumbers_cm-1": "33 55 105 138 232 413 503 805 1493", "poses_and_their_eV_above_it_on_the_structures_mesh": [["Al to 2 Al and 1 Cu; H to 1 Al", 0.0], ["Al to 4 Al and 1 Cu; H to 1 Al", 0.03], ["Al to 1 Al and 1 Cu; Cl to 1 Al", 0.14], ["Al to 2 Al and 1 Cu; H to 1 Al", 0.23], ["Al to 3 Al and 1 Cu; H to 1 Al", 0.33]], "structure_Å": "Al1 0.00 0.00 1.44; Cl2 0.43 -0.21 3.51; H3 -1.53 -0.70 1.25; Al(s) 0.60 -2.16 -0.74; Cu(s) 1.60 0.17 -0.31; Al(s) 0.19 2.30 -0.04; Al(s) -2.64 -1.40 0.01"}, "run_times": ["a search for a fragment's poses with the learned potential PET-MAD (75 atoms): 122 s on 16 vCPUs (AMD EPYC).", "relaxations with a learned potential, and not DFT (75 atoms): 14 s on one shared H100.", "rev-vdW-DF2 relaxation of a slab, 6 runs (72 to 75 atoms): 53 to 146 s each on 16 vCPUs (AMD EPYC, Intel Xeon).", "rev-vdW-DF2 single point on a slab, with a search for lower electronic states, 4 runs (72 to 75 atoms): 18 to 276 s each on 16 vCPUs (AMD EPYC, Intel Xeon).", "r²SCAN+rVV10 single point on a slab, with a search for lower electronic states, 2 runs (72 to 75 atoms): 133 to 152 s each on 16 vCPUs (AMD EPYC, Intel Xeon).", "optB88-vdW single point on a slab, with a search for lower electronic states, 2 runs (72 to 75 atoms): 28 to 38 s each on 16 vCPUs (AMD EPYC).", "RPBE single point on a slab, with a search for lower electronic states, 2 runs (72 to 75 atoms): 21 to 75 s each on 16 vCPUs (AMD EPYC, Intel Xeon).", "rev-vdW-DF2 force constants of an adsorbate by finite differences in the DFT code (75 atoms): 523 s on 16 vCPUs (Intel Xeon)."]}